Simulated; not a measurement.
{"formula": "KAsBr3", "space_group": "C2/m", "property": "effective masses", "method": {"name": "r²SCAN+rVV10 without spin–orbit coupling or phonons, as the bare bands' conductivity masses, averaged over each edge's carriers at 300 K", "program": "The DFT code and BoltzTraP2 26.3.1"}, "notes": ["A carrier's mass is the harmonic mean over directions.", "The distance to the next band is the least at one k-point, among the states within 0.1 eV of the edge.", "Coordinates of k are in the reciprocal axes of the conventional cell.", "The remaining notes are on the crystal's structure and ground state.", "The gap of a halide in r²SCAN+rVV10 is typically 25 to 35% too narrow, by our tests."], "caution": "Some of these results are doubtful; see the notes after them.", "values": {"electron_mass_mₑ": 3.1, "electron_masses_by_direction_mₑ": {"along b": 1.9, "normal to the bc plane": 2.3, "along c": 27}, "electron_density_of_states_mass_mₑ": 3.0, "effective_density_of_conduction_states_at_300_K_per_cm3": 1.3e+20, "conduction_bottom_at": "zone-boundary point k = (0, 1, 0.5)", "distance_to_the_next_conduction_band_eV": 0.21, "hole_mass_mₑ": 3.2, "hole_masses_by_direction_mₑ": {"along b": 2.1, "along a": 2.5, "normal to the ab plane": 16}, "hole_density_of_states_mass_mₑ": 3.0, "effective_density_of_valence_states_at_300_K_per_cm3": 1.3e+20, "valence_top_at": "zone-boundary point k = (0, 1, 0)", "distance_to_the_next_valence_band_eV": 0.61}, "structure": {"cell": {"a": 8.419, "b": 8.755, "c": 10.254, "beta": 93.58}, "sites": [["K", "4g", 0, 0.2443, 0], ["As", "4i", 0.4295, 0, 0.6028], ["Br", "4i", 0.2505, 0, 0.9065], ["Br", "8j", 0.0858, 0.292, 0.6856]], "relaxed_in": "r²SCAN+rVV10", "starting_structure": "a calculated one from the Alexandria database"}, "ground_state": {"method": "r²SCAN+rVV10", "program": "dft", "energy_above_hull_meV_per_atom": 83, "magnetic_order": "none"}, "notes_on_the_results": {"notes": ["The remaining notes are on the crystal's structure and ground state.", "The crystal's relaxation began in space group P-1 with 10 atoms in the primitive cell, and ended within 0.03 Å of the higher symmetry of space group C2/m."], "on_the_method": {"known_error": "We have no test on bands as narrow as its electrons' and holes', whose masses depend strongly on the functional, and whose real carriers often hop as small polarons."}}, "run_times": {"this_property": ["r²SCAN+rVV10 single point with band energies, 5 runs (10 atoms, 32 k-points): from 9 s (bands at 33 k-points) to 28 s (bands at 320 k-points) on 16 vCPUs (Intel Xeon), summing to 93 s.", "BoltzTraP2, band interpolation and Boltzmann transport (10 atoms, 4 bands, 356 irreducible k-points): 7 s on 4 vCPUs (AMD EPYC).", "Together these used 25 vCPU-minutes."]}}